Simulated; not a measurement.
{"formula": "Zn3As2O6", "space_group": "P2_1/c", "property": "Bader charges", "method": {"name": "r²SCAN, with Bader's analysis of the density", "program": "our DFT code", "known_error": "In our tests on over 100 crystals, our DFT code's and VASP's mean charges of an element differed by 0.01 e in the median, and by about 0.3 e at most, in perchlorates, where our DFT code's match a calculation with all the electrons."}, "notes": ["A Bader charge is not an oxidation state: in a salt it's usually smaller, and in an alloy it also counts how the atoms share the space.", "Our own script averages the atoms' charges, and gives any maximum of the density on a bond between two like atoms of a non-metal or metalloid to those atoms.", "The remaining notes are on the crystal's structure and ground state.", "The gap in r²SCAN is typically 20 to 30% too narrow, by our tests."], "structure": {"cell": {"a": 8.292, "b": 5.185, "c": 15.912, "beta": 97.62}, "sites": [["Zn", "4e", 0.0116, 0.0388, 0.3107], ["Zn", "4e", 0.1098, 0.1182, 0.0683], ["Zn", "4e", 0.3694, 0.1368, 0.241], ["As", "4e", 0.2407, 0.5301, 0.37], ["As", "4e", 0.3314, 0.6236, 0.1077], ["O", "4e", 0.0852, 0.6797, 0.2983], ["O", "4e", 0.1136, 0.0179, 0.9494], ["O", "4e", 0.1377, 0.0263, 0.6064], ["O", "4e", 0.2213, 0.2163, 0.3241], ["O", "4e", 0.2751, 0.5687, 0.6449], ["O", "4e", 0.4254, 0.4921, 0.2054]], "relaxed_in": "r²SCAN", "starting_structure": "a measured one from the Crystallography Open Database"}, "values": {"mean_charges_e": {"Zn": 1.35, "As": 1.78, "O": -1.27}, "mean_basin_volumes_Å3": {"Zn": 11.0, "As": 21.2, "O": 14.8}}, "ground_state": {"method": "r²SCAN", "program": "our DFT code", "energy_above_hull_meV_per_atom": 0, "magnetic_order": "none"}, "notes_on_the_results": {"notes": ["The basins leave out 3% of the cell, where the density is under 0.001 electrons per bohr³."]}, "run_times": {"this_property": ["Our DFT code, r²SCAN single point with Bader charges (44 atoms, 60 k-points): 40 s on 16 vCPUs (AMD EPYC)."]}}